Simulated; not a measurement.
{"property": "hyperfine couplings of a paramagnetic defect, as ESR and ENDOR would see them", "host": "β-Si₃N₄", "formula": "Si3N4", "defect": "Tc on a site of Si", "symbol": "Tc_Si", "charge": -2, "spin_S": "1/2", "method": "Every coupling is calculated by DFT, and not measured, in the plane-wave PAW program VASP 6.6.1 (a patched build), with the tensors as in Szász, Hornos, Marsman and Gali (Phys. Rev. B 88, 075202). Each is under its method's name: the screened hybrid HSE06; DD-PBE0, an unscreened hybrid with a share of 1/ε∞ = 0.248 of exact exchange (with ε∞ from r²SCAN in our DFT code); the meta-GGA r²SCAN; or the GGA PBEsol. With less exact exchange a trapped carrier tends to spread further. The cell has 168 sites, on r²SCAN's lattice from our DFT code, with the Γ point alone, a cutoff of 400 eV and the PAW files N, Si_GW and Tc_sv_GW. The starting structure and the spin came from an earlier search over sites, shapes and spins, in r²SCAN and HSE06 in our DFT code. HSE06 relaxed it at that spin, aiming at forces under 0.05 eV/Å. Each method was then made self-consistent at that one structure and spin, from HSE06's orbitals. The contact term includes VASP's perturbative term for the core's polarisation at N and Tc, which VASP finds with a GGA's potential in every method. It leaves out the frozen core's polarisation at Si. The calculation is scalar-relativistic, with no spin–orbit coupling, and so has no g shift and no orbital term. It has no vibrations either. Nuclear spins, moments and abundances are from EasySpin's table, after Stone (IAEA INDC(NDS)-0658 and 0650).", "lab_check": "For transition-metal guests' own nuclei, the method missed its check against 28 measured couplings: HSE06's median error in a coupling's size was 39%, with 8 within 30%. DD-PBE0's was 39%, r²SCAN's 51% and PBEsol's 48%. Even the 16 d³ and d⁵ ions of V to Fe, which have little orbital moment, were all too small in size in HSE06, by 30 to 57%. The 5 d⁷ and d⁸ ions of Co, Ni and Cu, whose orbital term is left out, were all too large, by 15 to 216%. For nuclei other than transition-metal guests' own, the method passed its check against 73 measured couplings of 45 centres: HSE06's median error in a coupling's size was 7%, with 65 within 30%. DD-PBE0's was 7%, r²SCAN's 10% and PBEsol's 19%. HSE06's median error in 16 measured quadrupole couplings' sizes was 8%, and 58 of 71 centres had the point group of their source's model. Signs weren't checked, and many of the measured values were read from abstracts or from others' tables. Another 8 measured centres have no finished calculation.", "known_error": "In tests in HSE06 on a few centres, the largest coupling of the atom with the most spin changed by up to 7% in a cell twice as large (5 centres, in SiC, AlN, Si₃N₄ and HfO₂), by up to 3% with a higher cutoff and finer grids (9 centres), and by under 1% when relaxed further (10). In the first two of those tests, weaker couplings changed by up to 11% and 6%. All of those were at the Γ point. For five more centres in smaller cells of InGaZnO₄, In₂O₃ and ZnO, three of them at a mean-value point, the higher cutoff and finer grids changed none by over 4%. In narrower gaps the spin reaches further, and the errors are larger: for Se⁺ in Si, in PBEsol, 512 sites on a mesh changed the nearest Si's coupling by about 20%, and a weaker one by over a factor of two. Each PAW file was tested on a few small radicals or free ions, against all-electron X2C in PySCF in the same functional, with the coupling's operator by our own code. Each isotope below has VASP's error in a for the worst test with s-like spin, and for the worst with pure p or d spin, whose a comes from polarisation alone, where there was such a test. Those errors are percentages of the all-electron HSE06 value, and a positive one lies on the side away from zero. With p or d spin, much of r²SCAN's and PBEsol's difference from HSE06 in a is this error in the core's treatment, so b and the atoms' spins compare the functionals more fairly. The field gradients weren't tested in that way. Quadrupole couplings of B, Zn, Ga, Ge and In may be somewhat off. Searching 47 defects again, with three times the random moves, found a state that was over 0.1 eV lower at 5 of their 154 stable charges (3%), all in oxides.", "definitions": "Couplings are for H = S·A·I, with the state's whole spin S, and include the sign of the isotope's magnetic moment. The isotropic part a is the contact term. The axial part b is half of the dipolar principal value of largest size, so an axial tensor has a + 2b along its axis and a − b across it. At g = 2, 28.0 MHz splits a line by 1 mT. Vzz is the electric field gradient's principal value of largest size, and η is |Vxx − Vyy|/|Vzz|. In the methods other than HSE06, b and Vzz are from the principal values whose axes lie nearest to HSE06's. An atom's spin is the net spin, in electrons, of all the space that is nearer to it than to any other atom, so a vacancy's is shared among its neighbours. The parts by angular momentum are those within its PAW sphere, which misses much of a diffuse orbital and can take in some of a neighbour's. Places are in Å from the defect's middle. They and the axes are in the Cartesian frame of the primitive cell below. A small v is a vacancy.", "notes": ["Another state, with S = 3/2, was relaxed too, and in HSE06 lies 0.25 eV above this one.", "Spin lies in the d shell of Tc. Except in high-spin d⁵ and octahedral d³, the missing orbital term can change its couplings by up to a factor of three, or even their sign."], "structure_in_HSE06": {"in_words": "One Tc lies 0.53 Å from a 4-fold site of Si, with 5 N at 1.96 to 2.45 Å.", "atoms_as_element_x_y_z_spin": ["Tc 0.00 0.00 0.00 0.73", "N 0.73 1.80 0.19 0.05", "N -0.49 -0.98 1.72 0.05", "N -0.47 -1.11 -1.66 0.05", "N 1.97 -0.98 0.05 0.02"]}, "spin_on_all_atoms_by_element": {"HSE06": {"N": 0.2, "Si": 0.07, "Tc": 0.73}, "DD-PBE0": {"N": 0.2, "Si": 0.07, "Tc": 0.73}, "r²SCAN": {"N": 0.21, "Si": 0.07, "Tc": 0.72}, "PBEsol": {"N": 0.25, "Si": 0.09, "Tc": 0.66}}, "isotopes": {"⁹⁹Tc": {"I": "9/2", "γ/2π_MHz/T": 9.629, "Q_barn": -0.129, "natural_abundance_percent": 0.0, "tests_on_radicals": {"with pure d spin": {"all_electron_a_in_HSE06_MHz": -621, "VASP's_error_percent": {"HSE06": 1, "r²SCAN": 2, "PBEsol": 0}}}}, "²⁹Si": {"I": "1/2", "γ/2π_MHz/T": -8.465, "natural_abundance_percent": 4.6832, "tests_on_radicals": {"with s-like spin": {"all_electron_a_in_HSE06_MHz": -416, "VASP's_error_percent": {"HSE06": 1, "r²SCAN": -5, "PBEsol": 2}}, "with pure p spin": {"all_electron_a_in_HSE06_MHz": -145, "VASP's_error_percent": {"HSE06": 3, "r²SCAN": -15, "PBEsol": 8}}, "VASP's_error_in_b_in_HSE06_percent": -1}}, "¹⁴N": {"I": "1", "γ/2π_MHz/T": 3.078, "Q_barn": 0.02044, "natural_abundance_percent": 99.632, "tests_on_radicals": {"with s-like spin": {"all_electron_a_in_HSE06_MHz": 127, "VASP's_error_percent": {"HSE06": 2, "r²SCAN": 13, "PBEsol": 5}}, "with pure p spin": {"all_electron_a_in_HSE06_MHz": 26.2, "VASP's_error_percent": {"HSE06": 6, "r²SCAN": 67, "PBEsol": 22}}, "VASP's_error_in_b_in_HSE06_percent": 3}}}, "about_the_shells": "No symmetry was imposed on the runs. The approximate point group has those of the crystal's operations that keep the nearby atoms within 0.07 Å (0.2 Å in a flexible network, if its bonds match), and the main spins and their couplings within 15%, in HSE06 or on a mesh if one was run. Spins and tensors are averaged over it, since the supercell and its k-point often have less symmetry than the defect. Where they split like nuclei by more than that, the group found is too low. A shell is the nuclei of one element that lie about as far from the defect's middle and whose principal values match within about 5% of the largest, by symmetry or by chance. Its values are their mean, and its place, neighbours and axis are those of one of them. Only the defect's own atoms, those with the most spin and the most strongly coupled are given, and none that lies nearly as close to the defect's image in the next cell. The values are for one frozen structure, whose spin can be gathered on fewer atoms than ESR finds. A real centre that hops or tunnels between like distortions shows their average, and one on another of the host's sites may differ.", "approximate_point_group": "C1", "shells": [{"nucleus": "⁹⁹Tc", "count": 1, "role": "the defect's own and the one with the most spin in HSE06", "place_Å": "0.00 0.00 0.00", "neighbours": "5 N at 1.96 to 2.45 Å", "spin_on_each_atom": {"HSE06": 0.732, "DD-PBE0": 0.733, "r²SCAN": 0.722, "PBEsol": 0.655}, "spin_in_its_sphere_in_HSE06": {"s": 0.003, "p": 0.018, "d": 0.636}, "isotropic_a_MHz": {"HSE06": -235, "DD-PBE0": -249, "r²SCAN": -260, "PBEsol": -143}, "core's_part_of_a_in_HSE06_MHz": -64.6, "axial_b_MHz": {"HSE06": -114, "DD-PBE0": -114, "r²SCAN": -96.7, "PBEsol": -111}, "principal_values_in_HSE06_MHz": [-464, -193, -48.7], "axis_of_b_in_HSE06": "0.95 -0.24 -0.19", "quadrupole_coupling_eQVzz/h_MHz": {"HSE06": 47.8, "DD-PBE0": 47.8, "r²SCAN": 47.9, "PBEsol": 46.5}, "η_in_HSE06": 0.56}, {"nucleus": "²⁹Si", "count": 1, "place_Å": "-1.84 -1.90 1.53", "from_the_nearest_atom_with_the_most_spin_Å": 3.06, "neighbours": "4 N at 1.65 to 1.77 Å", "spin_on_each_atom": {"HSE06": 0.015, "DD-PBE0": 0.015, "r²SCAN": 0.015, "PBEsol": 0.019}, "spin_in_its_sphere_in_HSE06": {"s": 0.004, "p": 0.004, "d": 0.003}, "isotropic_a_MHz": {"HSE06": -40.2, "DD-PBE0": -40.1, "r²SCAN": -44.7, "PBEsol": -50.4}, "axial_b_MHz": {"HSE06": -1.66, "DD-PBE0": -1.67, "r²SCAN": -1.78, "PBEsol": -1.8}, "principal_values_in_HSE06_MHz": [-43.5, -39.2, -37.8], "axis_of_b_in_HSE06": "0.96 -0.09 0.26"}, {"nucleus": "²⁹Si", "count": 1, "place_Å": "0.39 -0.38 2.99", "from_the_nearest_atom_with_the_most_spin_Å": 3.03, "neighbours": "4 N at 1.65 to 1.76 Å", "spin_on_each_atom": {"HSE06": 0.015, "DD-PBE0": 0.015, "r²SCAN": 0.017, "PBEsol": 0.017}, "spin_in_its_sphere_in_HSE06": {"s": 0.004, "p": 0.003, "d": 0.003}, "isotropic_a_MHz": {"HSE06": -34.3, "DD-PBE0": -34.4, "r²SCAN": -36.6, "PBEsol": -37.7}, "axial_b_MHz": {"HSE06": -1.33, "DD-PBE0": -1.34, "r²SCAN": -1.31, "PBEsol": -1.3}, "principal_values_in_HSE06_MHz": [-37.0, -33.3, -32.7], "axis_of_b_in_HSE06": "0.89 0.07 0.45"}, {"nucleus": "²⁹Si", "count": 1, "place_Å": "0.39 -0.43 -2.88", "from_the_nearest_atom_with_the_most_spin_Å": 2.94, "neighbours": "4 N at 1.64 to 1.77 Å", "spin_on_each_atom": {"HSE06": 0.005, "DD-PBE0": 0.005, "r²SCAN": 0.007, "PBEsol": 0.005}, "spin_in_its_sphere_in_HSE06": {"s": 0.002, "p": 0.002, "d": 0.001}, "isotropic_a_MHz": {"HSE06": -17.5, "DD-PBE0": -17.6, "r²SCAN": -16.9, "PBEsol": -17.9}, "axial_b_MHz": {"HSE06": -1.31, "DD-PBE0": -1.31, "r²SCAN": -1.24, "PBEsol": -1.25}, "principal_values_in_HSE06_MHz": [-20.1, -16.5, -15.8], "axis_of_b_in_HSE06": "-0.53 0.18 0.83"}, {"nucleus": "²⁹Si", "count": 1, "place_Å": "-1.86 -1.92 -1.42", "from_the_nearest_atom_with_the_most_spin_Å": 3.03, "neighbours": "4 N at 1.64 to 1.77 Å", "spin_on_each_atom": {"HSE06": 0.017, "DD-PBE0": 0.017, "r²SCAN": 0.016, "PBEsol": 0.019}, "spin_in_its_sphere_in_HSE06": {"s": 0.001, "p": 0.003, "d": 0.005}, "isotropic_a_MHz": {"HSE06": -13.4, "DD-PBE0": -13.6, "r²SCAN": -16.5, "PBEsol": -15.2}, "axial_b_MHz": {"HSE06": -1.17, "DD-PBE0": -1.16, "r²SCAN": -1.19, "PBEsol": -1.41}, "principal_values_in_HSE06_MHz": [-15.8, -13.2, -11.3]}, {"nucleus": "¹⁴N", "count": 1, "place_Å": "0.73 1.80 0.19", "from_the_nearest_atom_with_the_most_spin_Å": 1.96, "neighbours": "2 Si at 1.64 to 1.65 Å and 1 Tc at 1.96 Å", "spin_on_each_atom": {"HSE06": 0.051, "DD-PBE0": 0.051, "r²SCAN": 0.053, "PBEsol": 0.062}, "spin_in_its_sphere_in_HSE06": {"s": 0.002, "p": 0.015}, "isotropic_a_MHz": {"HSE06": 4.71, "DD-PBE0": 4.71, "r²SCAN": 6.53, "PBEsol": 3.73}, "core's_part_of_a_in_HSE06_MHz": -1.24, "axial_b_MHz": {"HSE06": 2.64, "DD-PBE0": 2.63, "r²SCAN": 2.95, "PBEsol": 2.78}, "principal_values_in_HSE06_MHz": [9.99, 2.7, 1.44], "axis_of_b_in_HSE06": "0.46 0.70 0.55", "quadrupole_coupling_eQVzz/h_MHz": {"HSE06": 0.89, "DD-PBE0": 0.9, "r²SCAN": 0.86, "PBEsol": 0.74}, "η_in_HSE06": 0.64}, {"nucleus": "²⁹Si", "count": 1, "place_Å": "-0.76 2.49 0.09", "from_the_nearest_atom_with_the_most_spin_Å": 2.6, "neighbours": "4 N at 1.65 to 1.78 Å", "spin_on_each_atom": {"HSE06": -0.005, "DD-PBE0": -0.005, "r²SCAN": -0.009, "PBEsol": -0.003}, "spin_in_its_sphere_in_HSE06": {"s": 0.001, "p": -0.001, "d": -0.002}, "isotropic_a_MHz": {"HSE06": -5.93, "DD-PBE0": -6.0, "r²SCAN": -5.85, "PBEsol": -4.46}, "axial_b_MHz": {"HSE06": -1.17, "DD-PBE0": -1.17, "r²SCAN": -1.15, "PBEsol": -1.11}, "principal_values_in_HSE06_MHz": [-8.28, -5.35, -4.16], "axis_of_b_in_HSE06": "-0.61 0.79 -0.09"}, {"nucleus": "¹⁴N", "count": 1, "place_Å": "-0.47 -1.11 -1.66", "from_the_nearest_atom_with_the_most_spin_Å": 2.05, "neighbours": "2 Si at 1.64 Å and 1 Tc at 2.05 Å", "spin_on_each_atom": {"HSE06": 0.05, "DD-PBE0": 0.05, "r²SCAN": 0.053, "PBEsol": 0.059}, "spin_in_its_sphere_in_HSE06": {"p": 0.017}, "isotropic_a_MHz": {"HSE06": 0.02, "DD-PBE0": 0.02, "r²SCAN": 1.96, "PBEsol": 0.06}, "core's_part_of_a_in_HSE06_MHz": -1.49, "axial_b_MHz": {"HSE06": 2.37, "DD-PBE0": 2.37, "r²SCAN": 2.65, "PBEsol": 2.57}, "principal_values_in_HSE06_MHz": [4.77, -2.86, -1.84], "axis_of_b_in_HSE06": "0.20 0.93 0.30", "quadrupole_coupling_eQVzz/h_MHz": {"HSE06": -1.1, "DD-PBE0": -1.1, "r²SCAN": -1.05, "PBEsol": -1.09}, "η_in_HSE06": 0.97}], "agreement_between_methods": {"about": "Each is against HSE06. The overlap is 1 − Σ|s − s′|/Σ(|s| + |s′|) over all atoms, and is 1 where their spins are the same. The counts and the mean are over the shells above that have a principal value of 5 MHz or more in HSE06, and the mean is of the changes' sizes, in the principal value whose axis lies nearest to that of HSE06's largest. DD-PBE0 has nearly HSE06's share of exact exchange in this host, so their agreement is little test.", "DD-PBE0": {"overlap_of_the_atoms'_spins": 1.0, "shells_with_the_same_sign_of_a": "7 of 7", "same_strongest_shell": true, "mean_change_in_the_largest_principal_value_percent": 1}, "r²SCAN": {"overlap_of_the_atoms'_spins": 0.97, "shells_with_the_same_sign_of_a": "7 of 7", "same_strongest_shell": true, "mean_change_in_the_largest_principal_value_percent": 10}, "PBEsol": {"overlap_of_the_atoms'_spins": 0.93, "shells_with_the_same_sign_of_a": "7 of 7", "same_strongest_shell": true, "mean_change_in_the_largest_principal_value_percent": 14}}, "host_crystal": {"space_group": "P6_3/m", "primitive_cell_Å": ["0.0000 0.0000 -2.9061", "3.8027 -6.5865 0.0000", "-7.6055 0.0000 0.0000"], "supercell_matrix": [[0, 2, 1], [0, 1, -1], [-4, -1, 0]], "nearest_image_Å": 13.2}, "run_times": ["a rough start in PBEsol or PBEsol+U, an HSE06 relaxation, and the couplings in HSE06 and then in the three other methods, in VASP (168 atoms): 4,328 s on 16 vCPUs (AMD EPYC).", "a rough start in PBEsol or PBEsol+U and an HSE06 relaxation of the other state, in VASP (168 atoms): 2,850 s on 16 vCPUs (AMD EPYC)."]}